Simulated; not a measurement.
{"formula": "In2S3", "space_group": "R-3c", "property": "doping limits", "method": {"name": "r²SCAN supercells of the charged native defects, at one k-point, corrected for their size, and set against HSE06's band edges", "program": "VASP 6.6.1, with our DFT code for the band edges and the permittivity, and pydefect 0.10.1 for the correction", "known_error": "Where two crystals' limits differed by 0.75 eV or more, the one with the lower value had reached the higher measured carrier density in 26 of 26 p-type pairs, mostly against three oxides, and 36 of 47 n-type ones, and in wide gaps the limits can be too hopeful by 0.7 eV or more."}, "notes": ["The limits are from vacancies of In and S; interstitial In and S; the antisites S on In and In on S. Net charges are in brackets, with any spin. With its electrons paired, each is taken at its usual charges, or, if it has none, at growing charges of both signs, up to one that is too great for it, and beyond 4 only as far as its ions' full charges lead. Unpaired electrons are tried where one of those states has a level for them. A listed state needn't be the defect's stable one anywhere in the gap, and at a high charge may include carriers that the host traps beside it. The supercell has 50 atoms, and its images lie 9.6 Å apart. There, at one mean-value k-point, away from Γ, VASP relaxed 35 defect structures with PBEsol, and then, with r²SCAN, each defect's best at each charge that it held. A relaxation stops, often at its first step in the second functional, once it is predicted to gain under 4 meV more in the first or 8 meV in the second, and that gain is counted. One that runs out of steps may have up to 50 meV left. The size correction (after Kumagai and Oba) uses a static permittivity of 17 to 22 by axis.", "A limit is the Fermi level at which the first of these native defects costs nothing, and says nothing of whether a dopant dissolves or is shallow.", "The remaining notes are on the crystal's structure and ground state.", "The measured crystal that matches it was made under high pressure, and may be only metastable at normal pressure.", "A real form can lie above another if it is made at high pressure or temperature. DFT can also misrank two forms, as r²SCAN puts rutile above anatase, and hcp Co above bcc."], "structure": {"cell": {"a": 6.6, "c": 17.729}, "sites": [["In", "12c", 0, 0, 0.1456], ["S", "18e", 0.2996, 0, 0.25]], "relaxed_in": "r²SCAN", "starting_structure": "a measured one from the Crystallography Open Database"}, "values": {"host_band_gap_eV": 1.39, "p_type_limit_above_valence_band_eV": 0.78, "n_type_limit_below_conduction_band_eV": -1.03, "growth_for_these_limits": "the best for each doping"}, "ground_state": {"method": "r²SCAN", "program": "our DFT code", "energy_above_hull_meV_per_atom": 21, "magnetic_order": "none"}, "notes_on_the_results": {"notes": ["Aligned by the mean electrostatic potential, HSE06's valence-band top lies 0.36 eV below r²SCAN's, and its conduction-band bottom 0.02 eV above r²SCAN's, whose gap is 1.01 eV with the supercell's settings. The chemical potentials are bounded by the crystal's competing phases, calculated in our DFT code with r²SCAN at 0 K. Any lower form of its own formula is ignored.", "p-type limit: 0.78 eV, counted from the valence-band top into the gap. With the Fermi level there, interstitial In (3+) costs nothing. This is in the growth that favours p-type doping most, with chemical potentials, counted from the elements at 0 K, of −1.86 eV for In and 0.00 eV for S, in equilibrium with elemental S.", "In that growth, with the Fermi level at the valence-band top, the formation energies, in the order in which the donors would pin it, are −2.33 eV for interstitial In (3+), −0.96 eV for the S vacancy (2+), −2.17 eV for In on S (5+), −0.90 eV for In on S (4+, spin 1/2), −0.25 eV for interstitial In (2+, spin 1/2), −0.20 eV for In on S (3+), 1.33 eV for In on S (2+, spin 1/2), 1.27 eV for S on In (+), 1.95 eV for interstitial In (+) and 2.88 eV for In on S (+). Interstitial In (3+) has 6 S at 2.64 Å and 2 In at 3.09 Å.", "n-type limit: −1.03 eV, counted from the conduction-band bottom into the gap, and so inside the band. Only with the Fermi level there would the In vacancy (3−) cost nothing. This is in the growth that favours n-type doping most, with chemical potentials, counted from the elements at 0 K, of −0.66 eV for In and −0.81 eV for S, in equilibrium with solid In₁₁S₁₆ from the Materials Project.", "In that growth, with the Fermi level at the conduction-band bottom, the formation energies, in the order in which the acceptors would pin it, are 3.09 eV for the In vacancy (3−), 4.81 eV for the S vacancy (3−, spin 1/2), 3.53 eV for the S vacancy (2−), 3.97 eV for the In vacancy (2−, spin 1/2), 5.96 eV for In on S (3−), 4.74 eV for interstitial S (2−), 4.84 eV for In on S (2−, spin 1/2), 2.55 eV for the S vacancy (−, spin 1/2), 3.55 eV for In on S (−) and 4.33 eV for interstitial S (−, spin 1/2). Where a defect costs more at a greater charge, by these energies it never takes that charge with the Fermi level in the gap. Around the In vacancy (3−), its 6 nearest S (at first 2.57 to 2.71 Å away) move by under 0.05 Å on average.", "S on In (3+) and S on In (2+) are left out, since each doesn't hold that charge here, and takes electrons from the valence band or from distant atoms. Whether a defect holds a charge was tested only in PBEsol or r²SCAN, so a state that is left out might be held with the Fermi level between r²SCAN's band edge and HSE06's. A hole or an electron in a wide orbital that is made of a band's own states is taken to move with that band's edge from r²SCAN to HSE06. The formation energies above include that change, which is 0.04 eV for interstitial In (+), 0.02 eV for interstitial In (2+, spin 1/2), 0.02 eV for the S vacancy (3−, spin 1/2) and 0.36 eV for the In vacancy (2−, spin 1/2). Far inside a band, a charge state that wasn't calculated can form first. So may one that the defect doesn't hold at the band's edge. Such a limit can therefore be too hopeful, by up to about 1 eV.", "The remaining notes are on the crystal's structure and ground state.", "The crystal lies 21 meV per atom above another structure of this formula, a measured one (COD 4000813) in space group I4_1/amd.", "At its size, the gap in r²SCAN is typically 20 to 40% too narrow, by our tests, and can be under half the real one."]}, "run_times": {"this_property": ["Our DFT code, r²SCAN single point (10 atoms, 50 k-points): 3 s on 4 vCPUs (AMD EPYC 9R45).", "Our DFT code, HSE06 single point with band energies (10 atoms, 4×4×4 k-mesh, bands at 2 k-points): 26 s on 16 vCPUs (AMD EPYC).", "Our DFT code, r²SCAN single point with band energies (10 atoms, 108 k-points, bands at 4 k-points): 4 s on 4 vCPUs (AMD EPYC 9R45).", "Our DFT code, r²SCAN DFPT Γ-point phonons, permittivity and Born charges with their ground state (10 atoms, 100 k-points, 8×8×8 k-mesh for the density and further k-points of its own for the field's response): 2.5 min on 4 vCPUs (Intel Xeon 6975P-C).", "pydefect, finite-size charge corrections, 56 runs: 1 to 3 s each on 4 vCPUs (AMD EPYC), summing to 1.7 min.", "Its runs, timed or not, include those on the perfect crystal, and any on an element, but not those behind its hull of competing phases."]}}